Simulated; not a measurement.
{"formula": "EuVO4", "space_group": "I4_1/amd", "property": "relaxed structure and ground state", "method": {"name": "BLYP", "program": "dft", "in_general": "The crystal is relaxed with density functional theory in a plane-wave PAW code, using BLYP, a GGA functional, with spin. DFT starts from a learned potential's guess (PET-MAD or PET-OMat) where that lies near the starting structure, and from the starting structure too where the guess goes far. A few collinear magnetic orders are tried wherever a moment survives, and the relaxation keeps the starting symmetry unless such an order lowers it. All this is at 0 K, for perfectly ordered crystals, without zero-point energy, spin–orbit coupling, a Hubbard U or long-range dispersion forces.", "caveats": ["The ground state's runs didn't search the filling of the open d or f shell, so a state of lower energy, perhaps with a gap, may have been missed."]}, "notes": ["Eu's 4f electrons are in the valence. Functionals often place such levels poorly, and we haven't tested BLYP on them."], "caution": "Some of these results are doubtful; see the notes after them.", "structure": {"origin_choice": 2, "cell": {"a": 7.411, "c": 6.488}, "sites": [["Eu", "4a", 0, 0.75, 0.125], ["V", "4b", 0, 0.25, 0.375], ["O", "16h", 0, 0.0695, 0.2056]], "relaxed_in": "BLYP", "starting_structure": "a calculated one from the Materials Project", "before_relaxation": {"space_group": "I4_1/amd", "origin_choice": 2, "cell": {"a": 7.295, "c": 6.402}, "sites": [["Eu", "4a", 0, 0.75, 0.125], ["V", "4b", 0, 0.25, 0.375], ["O", "16h", 0, 0.0685, 0.2043]]}}, "values": {"volume_Å3_per_atom": 14.85, "density_g_per_cm3": 4.97, "formation_energy_eV_per_atom": -2.895, "band_gap_eV": 0.0, "magnetic_order": "ferromagnetic", "net_spin_moment_μB_per_formula_unit": 6.0, "largest_atomic_spin_moment_μB": 6.03}, "notes_on_the_results": {"notes": ["Relaxed EuVO₄: space group I4_1/amd, 12 atoms in the primitive cell, 14.85 Å³ per atom, 4.97 g/cm³", "Neighbours: Eu has 8 O (4 at 2.42 and 4 at 2.53 Å) [distorted EuO₈ triangular dodecahedron]. V has 4 O at 1.73 Å [VO₄ tetrahedron, angles 101 to 114°]. O has 1 V at 1.73 Å and 2 Eu at 2.42 and 2.53 Å. The shortest Eu–V distance is 3.24 Å.", "Formation energy: −2.895 eV per atom, from bcc Eu (space group Im-3m, antiferromagnetic in BLYP), bcc V (space group Im-3m) and O₂ molecules.", "A moment of about 6 μB marks Eu as trivalent, or nearly so. The real trivalent ion has no moment in its ground state, since its orbital moment, which is left out here, cancels its spin. Functionals also tend to put its one empty majority-spin 4f level too low, which can make a gap far too narrow.", "Magnetism: ferromagnetic, with a net moment of 6.00 μB per formula unit (μ₀M = 0.785 T). The moments within atomic spheres, whose radii are about 0.4 of each atom's shortest bond and so grow with it, are Eu 6.03, O −0.05 μB.", "This is the lowest state found from 14 collinear starts. On the structure relaxed from parallel spins, rougher runs with fewer k-points give the states these energies in meV per Eu, by the share of Eu–Eu pairs that are opposed: parallel, 0; 1/4 at 4.04 Å and 1/4 at 6.11 Å, +18.0; 1/4 at 4.04 Å and 3/4 at 6.11 Å, +21; half at 4.04 Å and half at 6.11 Å, +25; all at 4.04 Å and all at 6.11 Å, +34. With each relaxed and with the full k-points, the best other state of short period lies 19.8 meV per Eu higher. An order that turns over less often, as with two layers up and two down, or unevenly, as with one spin in four, lies closer to parallel spins, at +15.1 meV per Eu with the full k-points, but isn't counted as the best other state. The list leaves out further states, from +29 up.", "Band gap (BLYP): none, so it is a metal. The density of states at the Fermi level, averaged over about 0.1 eV, is 1.47 per eV per atom. Its spin polarisation is 100%, in favour of the majority spin. It is a half-metal: the minority spin has a gap of 3.09 eV, with the Fermi level 0.52 eV above the gap's lower edge."], "on_the_method": {"caveats": ["A moment of about 6 μB marks Eu as trivalent, or nearly so. The real trivalent ion has no moment in its ground state, since its orbital moment, which is left out here, cancels its spin. Functionals also tend to put its one empty majority-spin 4f level too low, which can make a gap far too narrow."]}}, "run_times": {"this_calculation": ["BLYP single point, 7 runs (spin-polarised): from 18 s (12 atoms, 5×5×5 k-mesh, light settings) to 1.9 min (24 atoms, 48 k-points, light settings) on 4 vCPUs (Intel Xeon), summing to 7.5 min.", "BLYP single point, 6 runs (spin-polarised): from 29 s (24 atoms, 64 k-points, light settings) to 1.7 min (48 atoms, 128 k-points) on 16 vCPUs, summing to 5.0 min.", "BLYP relaxation, 2 runs (spin-polarised): 33 s (12 atoms, 6×6×6 k-mesh, 6 steps) and 6.8 min (48 atoms, 60 k-points, 7 steps) on 16 vCPUs (Intel Xeon).", "BLYP single point, 8 runs (12 atoms, spin-polarised): from 8 s (4×4×4 k-mesh, light settings) to 40 s (8×8×8 k-mesh) on 4 vCPUs (Intel Xeon), summing to 2.1 min.", "BLYP single point (24 atoms, 256 k-points, spin-polarised): 29 s on 16 vCPUs (Intel Xeon).", "BLYP relaxation, 4 runs (spin-polarised): from 9 s (12 atoms, 8×8×8 k-mesh, 6 steps) to 29 s (24 atoms, 108 k-points, 6 steps) on 16 vCPUs, summing to 82 s.", "BLYP single point with band energies (12 atoms, 8×8×8 k-mesh, bands at 146 k-points, spin-polarised): 13 s on 16 vCPUs (Intel Xeon).", "BLYP single point with band energies (12 atoms, 8×8×8 k-mesh, bands at 9 k-points, spin-polarised): 42 s on 4 vCPUs (Intel Xeon).", "Together these used 4.5 vCPU-hours."]}}